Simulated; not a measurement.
{"material": "Mg3Sn", "space_group": "P6_3/mmc (194)", "method": "Plane-wave PAW DFT in our DFT code, on a perfect, fully ordered crystal, which may really be disordered, or stable only at another pressure or temperature. The main method, r²SCAN, relaxed it at 0 K within its space group, and searched its primitive cell for a lower electronic or magnetic state. Its Fermi surface is in r²SCAN, PBEsol, LAK (the meta-GGA of Lebeda, Aschebrock and Kümmel), HSE06 and r²SCAN with spin–orbit coupling, all from that structure and any moments, with no further search. Spin–orbit coupling is left out unless it's named. The interpolated bands were cut into sheets at a row of energies, for a thermal mean at 295 K, and Chambers's formula was summed over the electrons' semiclassical orbits on them, without magnetic breakdown. Except in any section on phonons, the scattering isn't calculated. Every state is assumed to have either the same mean free path λ or the same relaxation time, whose size then cancels from the weak-field Hall coefficient. In r²SCAN, PBEsol, LAK, HSE06 and r²SCAN with spin–orbit coupling the sheets are the program's coarser ones, since the run with the usual ones failed. The Hall tensors for assumed scattering in r²SCAN, PBEsol, LAK, HSE06 and r²SCAN with spin–orbit coupling, at 295 K, and any bands' parts of them, come instead from further runs, in which our own code summed the weak-field limit of Chambers's formula over the sheets' triangles, with no orbits. Those sheets were cut at the usual accuracy, though in PBEsol and HSE06 without the program's optional refinement.", "definitions": "The Hall tensor R is that of E = (R B) × J, and is negative for electrons. Its mean is a third of its trace. The Hall density is 1/|eR|, from that mean, and counts the carriers only for a single round pocket. ρλ is the resistivity times an equal path, and its mean is that of the mean conductivity. The Hall mobility is the size of the mean R over the mean resistivity, so in an anisotropic metal it mixes directions. It's left out where the anisotropy is extreme, or puts it above the mobility for every choice of axes. The ballistic conductance is per area of the named plane. x lies along a, y in the plane of a and b, and z at right angles to both.", "tests": "Our tests, as shares of a Hall tensor's largest component (or of 0.5e-10 m³/C, if that is more), for assumed scattering: in the main method, finer meshes and sheets moved about 4,000 metals' tensors at 0 K by a median 0.3%, about one in 100 by over 10%, and the worst by 56%. Our own sum over the triangles stands in for the orbits where the usual sheets failed, where ρλ differs over tenfold between directions, or where the tensors at 0 and 295 K lie very far apart. In PBEsol, VASP with BoltzTraP2 repeated 131 cells of up to 8 atoms within a median 2.5% for equal paths and 5% for equal times, though a tenth were over about 20% off, and the worst 73%. The finer settings moved the mean transverse magnetoresistance at 100 T nm by a median 0.3% of itself and up to 20%, where it's over 0.001%. HSE06's k-mesh is twice as coarse as the others', and neither it nor the phonons' meshes were tested.", "lab_check": "Our Hall coefficients missed their lab check, which was fixed beforehand for equal paths. In 15 nonmagnetic compounds at room temperature, two of them silicides and none an aluminide, the main method's differed from the measured ones by a median 59%, with one sign wrong, and 5 of 14 elements' signs were wrong too. For equal times the compounds' differed by 57%, with no sign wrong. With the phonons' own scattering they differed by 39%, with no sign wrong, in the 14 that gave a value. Most of the measurements are of films or were read off figures, and three doubtful ones were left out. Other studies of three of our worst misses, which we looked for only afterwards, differ from those used by up to tenfold and lie nearer to ours, so these figures may overstate our errors up to twofold.", "series": ["Crystals in P6_3/mmc with 2 Sn and 6 X in the primitive cell: Hall coefficients", "Crystals in P6_3/mmc with 6 Mg and 2 X in the primitive cell: Hall coefficients"], "doubts": ["Some of these results are doubtful; see the notes after them."], "with_the_phonons'_scattering": "Its phonons weren't calculated, so its stability is unchecked too.", "Hall_coefficient_at_295_K_for_assumed_scattering_1e-10_m3_C": {"r²SCAN": {"equal_mean_free_paths": {"field along a": -1.93, "field along c": -0.765, "mean": -1.54}, "equal_relaxation_times": {"field along a": -0.946, "field along c": 1.32, "mean": -0.192}}, "PBEsol": {"equal_mean_free_paths": {"field along a": -3.3, "field along c": -1.36, "mean": -2.65}, "equal_relaxation_times": {"field along a": -1.49, "field along c": 0.156, "mean": -0.941}}, "LAK": {"equal_mean_free_paths": {"field along a": -1.62, "field along c": -1.28, "mean": -1.51}, "equal_relaxation_times": {"field along a": -0.864, "field along c": 0.966, "mean": -0.254}}, "HSE06": {"equal_mean_free_paths": {"field along a": -2.51, "field along c": -0.797, "mean": -1.94}, "equal_relaxation_times": {"field along a": -1.22, "field along c": 0.947, "mean": -0.496}}, "r²SCAN with spin–orbit coupling": {"equal_mean_free_paths": {"field along a": -2.0, "field along c": -0.815, "mean": -1.6}, "equal_relaxation_times": {"field along a": -1.03, "field along c": 1.22, "mean": -0.283}}}, "its_mean_for_equal_paths": {"sign": "All 5 methods with a value have it negative, though they share that assumption.", "range_across_methods_1e-10_m3_C": 1.14, "as_percent_of_their_mean_size": 62.0}, "from_that_mean": {"r²SCAN": {"sign": "as of electrons", "Hall_density_1e22_per_cm3": 4.05, "Hall_density_per_atom": 0.898, "Hall_mobility_for_each_nm_of_path_cm2_V_s": 1.34}, "PBEsol": {"sign": "as of electrons", "Hall_density_1e22_per_cm3": 2.36, "Hall_density_per_atom": 0.522, "Hall_mobility_for_each_nm_of_path_cm2_V_s": 2.47}, "LAK": {"sign": "as of electrons", "Hall_density_1e22_per_cm3": 4.14, "Hall_density_per_atom": 0.919, "Hall_mobility_for_each_nm_of_path_cm2_V_s": 1.36}, "HSE06": {"sign": "as of electrons", "Hall_density_1e22_per_cm3": 3.22, "Hall_density_per_atom": 0.713, "Hall_mobility_for_each_nm_of_path_cm2_V_s": 1.71}, "r²SCAN with spin–orbit coupling": {"sign": "as of electrons", "Hall_density_1e22_per_cm3": 3.89, "Hall_density_per_atom": 0.863, "Hall_mobility_for_each_nm_of_path_cm2_V_s": 1.39}}, "by_band_in_r²SCAN_for_equal_paths": {"about": "The bands near the Fermi level, upwards in energy, but for those with next to no part. Two that a screw axis sticks together on a face of the zone count as one.", "bands": [{"percent_of_the_conductivity": 45.4, "part_of_the_mean_Hall_coefficient_1e-10_m3_C": 2.55}, {"percent_of_the_conductivity": 50.6, "part_of_the_mean_Hall_coefficient_1e-10_m3_C": -3.58}, {"percent_of_the_conductivity": 4.0, "part_of_the_mean_Hall_coefficient_1e-10_m3_C": -0.512}]}, "magnetoresistance": {"about": "The rise of the resistivity in a field, in % and to no finer than 0.001, for equal paths. It depends only on the field times the path. A mean is over fields and currents along x, y and z. These values have no lab check.", "transverse_mean": {"r²SCAN": {"100 T nm": 2.8, "1000 T nm": 77.0}, "PBEsol": {"100 T nm": 3.3, "1000 T nm": 81.0}, "LAK": {"100 T nm": 2.7, "1000 T nm": 72.0}, "HSE06": {"100 T nm": 2.9, "1000 T nm": 78.0}, "r²SCAN with spin–orbit coupling": {"100 T nm": 2.9, "1000 T nm": 78.0}}, "longitudinal_mean": {"r²SCAN": {"100 T nm": 1.4, "1000 T nm": 24.0}, "PBEsol": {"100 T nm": 1.5, "1000 T nm": 25.0}, "LAK": {"100 T nm": 1.3, "1000 T nm": 23.0}, "HSE06": {"100 T nm": 1.4, "1000 T nm": 25.0}, "r²SCAN with spin–orbit coupling": {"100 T nm": 1.3, "1000 T nm": 22.0}}, "in_r²SCAN_at_100_T_nm": {"field along x": {"current along x": 1.7, "current along y": 3.3, "current along z": 2.3}, "field along y": {"current along x": 3.4, "current along y": 1.6, "current along z": 2.3}, "field along z": {"current along x": 2.9, "current along y": 2.8, "current along z": 0.78}}}, "Fermi_surface": {"r²SCAN": {"rho_lambda_1e-16_ohm_m2": {"along a": 12.6, "along c": 9.74, "mean": 11.5}, "mean_speed_1e5_m_s": 8.96, "ballistic_conductance_1e15_S_m2": {"(0001)": 0.725, "(10-10)": 0.608, "(11-20)": 0.616, "(10-11)": 0.68}}, "PBEsol": {"rho_lambda_1e-16_ohm_m2": {"along a": 11.5, "along c": 9.5, "mean": 10.7}, "mean_speed_1e5_m_s": 9.06, "ballistic_conductance_1e15_S_m2": {"(0001)": 0.756, "(10-10)": 0.66, "(11-20)": 0.67, "(10-11)": 0.721}}, "LAK": {"rho_lambda_1e-16_ohm_m2": {"along a": 12.2, "along c": 9.39, "mean": 11.1}, "mean_speed_1e5_m_s": 9.41, "ballistic_conductance_1e15_S_m2": {"(0001)": 0.752, "(10-10)": 0.629, "(11-20)": 0.636, "(10-11)": 0.703}}, "HSE06": {"rho_lambda_1e-16_ohm_m2": {"along a": 12.4, "along c": 9.75, "mean": 11.3}, "mean_speed_1e5_m_s": 9.68, "ballistic_conductance_1e15_S_m2": {"(0001)": 0.728, "(10-10)": 0.617, "(11-20)": 0.626, "(10-11)": 0.686}}, "r²SCAN with spin–orbit coupling": {"rho_lambda_1e-16_ohm_m2": {"along a": 12.7, "along c": 9.81, "mean": 11.6}, "mean_speed_1e5_m_s": 8.89, "ballistic_conductance_1e15_S_m2": {"(0001)": 0.718, "(10-10)": 0.603, "(11-20)": 0.611, "(10-11)": 0.675}}}, "at_0_K": {"Hall_coefficient_1e-10_m3_C": {"r²SCAN": {"equal_mean_free_paths": {"field along a": -2.81, "field along c": -0.689, "mean": -2.1}, "equal_relaxation_times": {"field along a": -1.05, "field along c": 1.22, "mean": -0.296}}}, "largest_change_of_a_component_with_finer_meshes_and_sheets_in_r²SCAN": {"equal_mean_free_paths": {"1e-10_m3_C": 0.029, "percent_of_the_largest_component": 1.0}, "equal_relaxation_times": {"1e-10_m3_C": 0.005, "percent_of_the_largest_component": 0.4}}}, "copper_calculated_likewise": {"Hall_coefficient_at_295_K_1e-10_m3_C": {"with_the_phonons'_scattering": {"r²SCAN": -0.399, "PBEsol": -0.389, "RPBE": -0.477}, "equal_mean_free_paths": {"r²SCAN": -0.357, "PBEsol": -0.358, "LAK": -0.35, "HSE06": -0.375}, "equal_relaxation_times": {"r²SCAN": -0.452, "PBEsol": -0.453, "LAK": -0.444, "HSE06": -0.472}}, "transverse_magnetoresistance_at_100_T_nm_percent": {"r²SCAN": 0.027, "PBEsol": 0.027, "LAK": 0.027, "HSE06": 0.028}}, "structure_in_r²SCAN": {"conventional_cell": {"lengths_A": [6.2901, 6.2901, 5.177], "angles_deg": [90.0, 90.0, 120.0]}, "primitive_vectors_A": [[6.2901, 0.0, 0.0], [-3.145, 5.4474, 0.0], [0.0, 0.0, 5.177]], "fractional_sites": [["Mg", 0.8345, 0.669, 0.25], ["Mg", 0.331, 0.1655, 0.25], ["Mg", 0.8345, 0.1655, 0.25], ["Mg", 0.1655, 0.331, 0.75], ["Mg", 0.669, 0.8345, 0.75], ["Mg", 0.1655, 0.8345, 0.75], ["Sn", 0.3333, 0.6667, 0.25], ["Sn", 0.6667, 0.3333, 0.75]]}, "notes_on_the_results": {"doubts": ["For a field along at least one axis, the Hall coefficient's sign depends on the scattering.", "In r²SCAN its bands' parts of the mean Hall coefficient for equal paths nearly cancel, so unequal scattering could change even its sign."]}, "run_times": ["r²SCAN relaxation of the crystal, with a search for lower electronic states, in our DFT code (8 atoms): 38 s on 32 vCPUs (AMD EPYC).", "r²SCAN Fermi sheets at 295 K, with their orbits in a magnetic field, in our DFT code, in which at least one calculation stopped for want of memory: 48 s on 16 vCPUs (Intel Xeon).", "r²SCAN Fermi sheets at 295 K, with their orbits in a magnetic field, in our DFT code (8 atoms): 98 s on 16 vCPUs (AMD EPYC 9755).", "r²SCAN Fermi sheets at 0 K, with their orbits in a magnetic field, in our DFT code, 2 runs (8 atoms): 45 to 48 s each on 16 vCPUs (AMD EPYC 9R45, Intel Xeon).", "PBEsol Fermi sheets at 295 K, with their orbits in a magnetic field, in our DFT code, in which at least one calculation stopped for want of memory: 21 s on 16 vCPUs (AMD EPYC).", "PBEsol Fermi sheets at 295 K, with their orbits in a magnetic field, in our DFT code (8 atoms): 72 s on 16 vCPUs (Intel Xeon).", "LAK Fermi sheets at 295 K, with their orbits in a magnetic field, in our DFT code, in which at least one calculation stopped for want of memory: 17 s on 16 vCPUs (AMD EPYC 9R45).", "LAK Fermi sheets at 295 K, with their orbits in a magnetic field, in our DFT code (8 atoms): 29 s on 16 vCPUs (AMD EPYC).", "HSE06 Fermi sheets at 295 K, with their orbits in a magnetic field, in our DFT code, in which at least one calculation stopped for want of memory: 55 s on 16 vCPUs (Intel Xeon).", "HSE06 Fermi sheets at 295 K, with their orbits in a magnetic field, in our DFT code (8 atoms): 66 s on 16 vCPUs (AMD EPYC).", "r²SCAN with spin–orbit coupling Fermi sheets at 295 K, with their orbits in a magnetic field, in our DFT code, in which at least one calculation stopped for want of memory: 239 s on 16 vCPUs (Intel Xeon).", "r²SCAN with spin–orbit coupling Fermi sheets at 295 K, with their orbits in a magnetic field, in our DFT code (8 atoms): 136 s on 16 vCPUs (Intel Xeon).", "r²SCAN Fermi sheets at 295 K, for the sum over their triangles, in our DFT code (8 atoms): 166 s on 16 vCPUs (AMD EPYC).", "PBEsol Fermi sheets at 295 K, for the sum over their triangles, in our DFT code (8 atoms): 66 s on 16 vCPUs (Intel Xeon).", "LAK Fermi sheets at 295 K, for the sum over their triangles, in our DFT code, 2 runs (8 atoms): 68 to 202 s each on 16 vCPUs (AMD EPYC, Intel Xeon).", "HSE06 Fermi sheets at 295 K, for the sum over their triangles, in our DFT code (8 atoms): 80 s on 16 vCPUs (Intel Xeon).", "r²SCAN with spin–orbit coupling Fermi sheets at 295 K, for the sum over their triangles, in our DFT code, 2 runs (8 atoms): 53 to 431 s each on 16 vCPUs (AMD EPYC)."]}